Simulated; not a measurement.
{"series": "On LaF₃(0001), a compound of Si hands one Cl to one La atom, and leaves with one of the surface's halogen atoms", "what_changes": "the ligands that stay", "about": "These values are gathered from the members' own records, and the series may have further members that aren't given here. A pair of members is compared in the methods that have both. The methods disagree on it if two put it in opposite orders, each by more than any stated margin, and it's otherwise too close to tell if one is within that margin. Signs are counted likewise. A percentage is null where the mean size is within the margin. Agreement between methods doesn't show that they're right.", "quantities": [{"quantity": "the barrier from the lowest earlier minimum on the surface to the saddle, in eV", "methods_and_checks": ["A model of a step in thermal atomic layer etching. Materials and reagents are varied systematically, so this pair needn't be a known or workable etch. A star marks what is bound to the surface. Each gas is the one written molecule, though some would condense or form dimers, as those of Al and Ga do strongly. Plane-wave PAW DFT on slabs in the DFT code, with no zero-point terms. A learned potential proposed the structures, r²SCAN+rVV10 converged them, and any other method is a single point on those. This sort missed our check against the temperatures at which chlorosilanes begin to exchange Cl for F on fluoride powders, which tests only an order. Over 14 cases, the path's highest point over the free reagent in r²SCAN+rVV10 put 16 of 22 like pairs (73%) in the measured order, where the mark was 75% and chance gives 50%. No other reagent or sort of surface was tested. Si(CH₃)₄, which doesn't react, lay above SiCl₄ on 5 of the 5 fluorides that have both values, where the mark was 5 of 6. No single step's measured barrier was found. RPBE has no dispersion term, so can put a state that dispersion binds, as it does a large adsorbed molecule, far too high. The methods' agreement is therefore also counted without it. A search with twice the effort and another seed led DFT to a highest saddle or a product over 0.1 eV lower in 8 of 28 repeated cases (by up to 1.19 eV), and to another sort of outcome in 3. On bare oxides alone, it found a lower one in 4 of 7. "], "members": [{"member": "SiCl(CH₃)₃", "note": "F* + SiCl(CH₃)₃ → Cl* + SiF(CH₃)₃. Si goes to a bridging F of the same La atom. Its own record lists a doubt.", "r²SCAN+rVV10": 0.72, "HSE06-D3(BJ)": 0.74, "rev-vdW-DF2": 0.78, "RPBE": 1.18, "ωB97M-V": 0.71}, {"member": "SiCl₂(CH₃)₂", "note": "F* + SiCl₂(CH₃)₂ → Cl* + SiFCl(CH₃)₂. Si goes to a bridging F that isn't bonded to that La atom. Its own record lists a doubt.", "r²SCAN+rVV10": 0.63, "HSE06-D3(BJ)": 0.65, "rev-vdW-DF2": 0.64, "RPBE": 0.89, "ωB97M-V": 0.61}, {"member": "SiCl₃(CH₃)", "note": "F* + SiCl₃(CH₃) → Cl* + SiFCl₂(CH₃). Si goes to a bridging F of the same La atom. Its own record lists a doubt.", "r²SCAN+rVV10": 0.26, "HSE06-D3(BJ)": 0.22, "rev-vdW-DF2": 0.29, "RPBE": 0.52, "ωB97M-V": 0.24}, {"member": "SiCl₄", "note": "F* + SiCl₄ → Cl* + SiFCl₃. Si goes to a bridging F of the same La atom. Its own record lists a doubt.", "r²SCAN+rVV10": 0.37, "HSE06-D3(BJ)": 0.36, "rev-vdW-DF2": 0.4, "RPBE": 0.68, "ωB97M-V": 0.39}, {"member": "SiFCl₃", "note": "F* + SiFCl₃ → Cl* + SiF₂Cl₂. Si goes to a bridging F of the same La atom. In r²SCAN+rVV10 another proposed path, which wasn't followed, has a saddle 0.2 eV lower. Its own record lists a doubt.", "r²SCAN+rVV10": 0.44, "HSE06-D3(BJ)": 0.36, "rev-vdW-DF2": 0.39, "RPBE": 0.48, "ωB97M-V": 0.43}, {"member": "SiF₂Cl₂", "note": "F* + SiF₂Cl₂ → Cl* + SiF₃Cl. Si goes to a bridging F of the same La atom. The Si–F bond is already made at the path's start, so its saddle is only a later part's, and an earlier one may lie higher. Its own record lists a doubt.", "r²SCAN+rVV10": 0.47, "HSE06-D3(BJ)": 0.4, "rev-vdW-DF2": 0.4, "RPBE": 0.16, "ωB97M-V": 0.46}, {"member": "SiHCl(CH₃)₂", "note": "F* + SiHCl(CH₃)₂ → Cl* + SiHF(CH₃)₂. Si goes to a bridging F of the same La atom. Its own record lists a doubt.", "r²SCAN+rVV10": 0.57, "HSE06-D3(BJ)": 0.57, "rev-vdW-DF2": 0.61, "RPBE": 0.8, "ωB97M-V": 0.57}, {"member": "SiHCl₃", "note": "F* + SiHCl₃ → Cl* + SiHFCl₂. Si goes to a bridging F of the same La atom. The Si–F bond forms before the path's start. Any barrier on the way into that adduct is unknown. The path starts after a move of one of the surface's F, whose barrier is unknown. Its own record lists a doubt.", "r²SCAN+rVV10": 0.22, "HSE06-D3(BJ)": 0.16, "rev-vdW-DF2": 0.17, "RPBE": 0.01, "ωB97M-V": 0.2}], "agreement": {"margin": 0.03, "all methods but RPBE": {"on_each_member's_sign": {"agree": 8, "disagree": 0}, "on_each_pair's_order": {"agree": 24, "disagree": 0, "too_close_to_tell": 4}}, "all methods": {"on_each_member's_sign": {"agree": 7, "disagree": 0, "too_close_to_tell": 1}, "on_each_pair's_order": {"agree": 22, "disagree": 5, "too_close_to_tell": 1}}, "HSE06-D3(BJ) against r²SCAN+rVV10": {"on_each_member's_sign": {"agree": 8, "disagree": 0}, "on_each_pair's_order": {"agree": 26, "disagree": 0, "too_close_to_tell": 2}, "mean_difference": -0.0275, "mean_absolute_difference_as_percent_of_the_mean_size": 8.2, "mean_absolute_difference_in_changes_between_members_as_percent_of_their_mean_size": 22.7}, "rev-vdW-DF2 against r²SCAN+rVV10": {"on_each_member's_sign": {"agree": 8, "disagree": 0}, "on_each_pair's_order": {"agree": 24, "disagree": 0, "too_close_to_tell": 4}, "mean_difference": 0.0, "mean_absolute_difference_as_percent_of_the_mean_size": 9.2, "mean_absolute_difference_in_changes_between_members_as_percent_of_their_mean_size": 27.1}, "ωB97M-V against r²SCAN+rVV10": {"on_each_member's_sign": {"agree": 8, "disagree": 0}, "on_each_pair's_order": {"agree": 27, "disagree": 0, "too_close_to_tell": 1}, "mean_difference": -0.00875, "mean_absolute_difference_as_percent_of_the_mean_size": 3.0, "mean_absolute_difference_in_changes_between_members_as_percent_of_their_mean_size": 6.9}, "RPBE against r²SCAN+rVV10": {"on_each_member's_sign": {"agree": 7, "disagree": 0, "too_close_to_tell": 1}, "on_each_pair's_order": {"agree": 23, "disagree": 4, "too_close_to_tell": 1}, "mean_difference": 0.13, "mean_absolute_difference_as_percent_of_the_mean_size": 56.5, "mean_absolute_difference_in_changes_between_members_as_percent_of_their_mean_size": 145.2}}}, {"quantity": "the largest rise on the whole way from the reactants to the products, any desorption included, in eV", "methods_and_checks": ["A model of a step in thermal atomic layer etching. Materials and reagents are varied systematically, so this pair needn't be a known or workable etch. A star marks what is bound to the surface. Each gas is the one written molecule, though some would condense or form dimers, as those of Al and Ga do strongly. Plane-wave PAW DFT on slabs in the DFT code, with no zero-point terms. A learned potential proposed the structures, r²SCAN+rVV10 converged them, and any other method is a single point on those. This sort missed our check against the temperatures at which chlorosilanes begin to exchange Cl for F on fluoride powders, which tests only an order. Over 14 cases, the path's highest point over the free reagent in r²SCAN+rVV10 put 16 of 22 like pairs (73%) in the measured order, where the mark was 75% and chance gives 50%. No other reagent or sort of surface was tested. Si(CH₃)₄, which doesn't react, lay above SiCl₄ on 5 of the 5 fluorides that have both values, where the mark was 5 of 6. No single step's measured barrier was found. RPBE has no dispersion term, so can put a state that dispersion binds, as it does a large adsorbed molecule, far too high. The methods' agreement is therefore also counted without it. A search with twice the effort and another seed led DFT to a highest saddle or a product over 0.1 eV lower in 8 of 28 repeated cases (by up to 1.19 eV), and to another sort of outcome in 3. On bare oxides alone, it found a lower one in 4 of 7. "], "members": [{"member": "SiCl(CH₃)₃", "note": "F* + SiCl(CH₃)₃ → Cl* + SiF(CH₃)₃. Si goes to a bridging F of the same La atom. A rearrangement probably hides the desorption's cost, so it may be far too low. Its own record lists a doubt.", "r²SCAN+rVV10": 0.72, "HSE06-D3(BJ)": 0.74, "rev-vdW-DF2": 0.78, "RPBE": 1.51, "ωB97M-V": 0.71}, {"member": "SiCl₂(CH₃)₂", "note": "F* + SiCl₂(CH₃)₂ → Cl* + SiFCl(CH₃)₂. Si goes to a bridging F that isn't bonded to that La atom. Its own record lists a doubt.", "r²SCAN+rVV10": 0.8, "HSE06-D3(BJ)": 0.86, "rev-vdW-DF2": 0.65, "RPBE": 1.16, "ωB97M-V": 0.83}, {"member": "SiCl₃(CH₃)", "note": "F* + SiCl₃(CH₃) → Cl* + SiFCl₂(CH₃). Si goes to a bridging F of the same La atom. Its own record lists a doubt.", "r²SCAN+rVV10": 0.71, "HSE06-D3(BJ)": 0.77, "rev-vdW-DF2": 0.55, "RPBE": 0.87, "ωB97M-V": 0.74}, {"member": "SiCl₄", "note": "No reliable value was found."}, {"member": "SiFCl₃", "note": "No reliable value was found."}, {"member": "SiF₂Cl₂", "note": "F* + SiF₂Cl₂ → Cl* + SiF₃Cl. Si goes to a bridging F of the same La atom. The Si–F bond is already made at the path's start, so its saddle is only a later part's, and an earlier one may lie higher. In r²SCAN+rVV10 it is the leaving molecule's desorption (with any later settling of the surface), after the exchange, from the most strongly bound state that a separate search found, into which no path was calculated. Along the path alone it's 0.55 eV. Its own record lists a doubt.", "r²SCAN+rVV10": 0.86, "HSE06-D3(BJ)": 0.84, "rev-vdW-DF2": 0.58, "RPBE": 0.58, "ωB97M-V": 0.86}, {"member": "SiHCl(CH₃)₂", "note": "F* + SiHCl(CH₃)₂ → Cl* + SiHF(CH₃)₂. Si goes to a bridging F of the same La atom. A rearrangement probably hides the desorption's cost, so it may be far too low. In r²SCAN+rVV10 it is the leaving molecule's desorption (with any later settling of the surface), after the exchange, from the most strongly bound state that a separate search found, into which no path was calculated. Along the path alone it's 0.57 eV. Its own record lists a doubt.", "r²SCAN+rVV10": 0.76, "HSE06-D3(BJ)": 0.82, "rev-vdW-DF2": 0.63, "RPBE": 1.16, "ωB97M-V": 0.79}, {"member": "SiHCl₃", "note": "F* + SiHCl₃ → Cl* + SiHFCl₂. Si goes to a bridging F of the same La atom. The Si–F bond forms before the path's start. Any barrier on the way into that adduct is unknown. The path starts after a move of one of the surface's F, whose barrier is unknown. In r²SCAN+rVV10 it is the leaving molecule's desorption (with any later settling of the surface), after the exchange, from the most strongly bound state that a separate search found, into which no path was calculated. Along the path alone it's 0.52 eV. Its own record lists a doubt.", "r²SCAN+rVV10": 0.74, "HSE06-D3(BJ)": 0.78, "rev-vdW-DF2": 0.56, "RPBE": 0.52, "ωB97M-V": 0.76}], "agreement": {"margin": 0.03, "all methods but RPBE": {"on_each_member's_sign": {"agree": 6, "disagree": 0}, "on_each_pair's_order": {"agree": 3, "disagree": 6, "too_close_to_tell": 6}}, "all methods": {"on_each_member's_sign": {"agree": 6, "disagree": 0}, "on_each_pair's_order": {"agree": 3, "disagree": 7, "too_close_to_tell": 5}}, "HSE06-D3(BJ) against r²SCAN+rVV10": {"on_each_member's_sign": {"agree": 6, "disagree": 0}, "on_each_pair's_order": {"agree": 9, "disagree": 0, "too_close_to_tell": 6}, "mean_difference": 0.0367, "mean_absolute_difference_as_percent_of_the_mean_size": 5.7, "mean_absolute_difference_in_changes_between_members_as_percent_of_their_mean_size": 53.5}, "rev-vdW-DF2 against r²SCAN+rVV10": {"on_each_member's_sign": {"agree": 6, "disagree": 0}, "on_each_pair's_order": {"agree": 3, "disagree": 5, "too_close_to_tell": 7}, "mean_difference": -0.14, "mean_absolute_difference_as_percent_of_the_mean_size": 20.9, "mean_absolute_difference_in_changes_between_members_as_percent_of_their_mean_size": 184.2}, "ωB97M-V against r²SCAN+rVV10": {"on_each_member's_sign": {"agree": 6, "disagree": 0}, "on_each_pair's_order": {"agree": 10, "disagree": 0, "too_close_to_tell": 5}, "mean_difference": 0.0167, "mean_absolute_difference_as_percent_of_the_mean_size": 2.6, "mean_absolute_difference_in_changes_between_members_as_percent_of_their_mean_size": 29.7}, "RPBE against r²SCAN+rVV10": {"on_each_member's_sign": {"agree": 6, "disagree": 0}, "on_each_pair's_order": {"agree": 4, "disagree": 6, "too_close_to_tell": 5}, "mean_difference": 0.202, "mean_absolute_difference_as_percent_of_the_mean_size": 48.1, "mean_absolute_difference_in_changes_between_members_as_percent_of_their_mean_size": 733.7}}}, {"quantity": "the saddle's energy from the gas, in eV", "methods_and_checks": ["A model of a step in thermal atomic layer etching. Materials and reagents are varied systematically, so this pair needn't be a known or workable etch. A star marks what is bound to the surface. Each gas is the one written molecule, though some would condense or form dimers, as those of Al and Ga do strongly. Plane-wave PAW DFT on slabs in the DFT code, with no zero-point terms. A learned potential proposed the structures, r²SCAN+rVV10 converged them, and any other method is a single point on those. This sort missed our check against the temperatures at which chlorosilanes begin to exchange Cl for F on fluoride powders, which tests only an order. Over 14 cases, the path's highest point over the free reagent in r²SCAN+rVV10 put 16 of 22 like pairs (73%) in the measured order, where the mark was 75% and chance gives 50%. No other reagent or sort of surface was tested. Si(CH₃)₄, which doesn't react, lay above SiCl₄ on 5 of the 5 fluorides that have both values, where the mark was 5 of 6. No single step's measured barrier was found. RPBE has no dispersion term, so can put a state that dispersion binds, as it does a large adsorbed molecule, far too high. The methods' agreement is therefore also counted without it. A search with twice the effort and another seed led DFT to a highest saddle or a product over 0.1 eV lower in 8 of 28 repeated cases (by up to 1.19 eV), and to another sort of outcome in 3. On bare oxides alone, it found a lower one in 4 of 7. "], "members": [{"member": "SiCl(CH₃)₃", "note": "F* + SiCl(CH₃)₃ → Cl* + SiF(CH₃)₃. Si goes to a bridging F of the same La atom. Its own record lists a doubt.", "r²SCAN+rVV10": 0.09, "HSE06-D3(BJ)": 0.04, "rev-vdW-DF2": 0.29, "RPBE": 1.51, "ωB97M-V": 0.06}, {"member": "SiCl₂(CH₃)₂", "note": "F* + SiCl₂(CH₃)₂ → Cl* + SiFCl(CH₃)₂. Si goes to a bridging F that isn't bonded to that La atom. Its own record lists a doubt.", "r²SCAN+rVV10": -0.06, "HSE06-D3(BJ)": -0.13, "rev-vdW-DF2": 0.09, "RPBE": 1.16, "ωB97M-V": -0.1}, {"member": "SiCl₃(CH₃)", "note": "F* + SiCl₃(CH₃) → Cl* + SiFCl₂(CH₃). Si goes to a bridging F of the same La atom. Its own record lists a doubt.", "r²SCAN+rVV10": -0.38, "HSE06-D3(BJ)": -0.49, "rev-vdW-DF2": -0.18, "RPBE": 0.83, "ωB97M-V": -0.44}, {"member": "SiCl₄", "note": "F* + SiCl₄ → Cl* + SiFCl₃. Si goes to a bridging F of the same La atom. Its own record lists a doubt.", "r²SCAN+rVV10": -0.26, "HSE06-D3(BJ)": -0.4, "rev-vdW-DF2": -0.04, "RPBE": 0.99, "ωB97M-V": -0.31}, {"member": "SiFCl₃", "note": "F* + SiFCl₃ → Cl* + SiF₂Cl₂. Si goes to a bridging F of the same La atom. In r²SCAN+rVV10 another proposed path, which wasn't followed, has a saddle 0.2 eV lower. Its own record lists a doubt.", "r²SCAN+rVV10": -0.34, "HSE06-D3(BJ)": -0.49, "rev-vdW-DF2": -0.15, "RPBE": 0.73, "ωB97M-V": -0.38}, {"member": "SiF₂Cl₂", "note": "F* + SiF₂Cl₂ → Cl* + SiF₃Cl. Si goes to a bridging F of the same La atom. The Si–F bond is already made at the path's start, so its saddle is only a later part's, and an earlier one may lie higher. Its own record lists a doubt.", "r²SCAN+rVV10": -0.44, "HSE06-D3(BJ)": -0.53, "rev-vdW-DF2": -0.23, "RPBE": 0.58, "ωB97M-V": -0.46}, {"member": "SiHCl(CH₃)₂", "note": "F* + SiHCl(CH₃)₂ → Cl* + SiHF(CH₃)₂. Si goes to a bridging F of the same La atom. Its own record lists a doubt.", "r²SCAN+rVV10": -0.05, "HSE06-D3(BJ)": -0.1, "rev-vdW-DF2": 0.13, "RPBE": 1.16, "ωB97M-V": -0.08}, {"member": "SiHCl₃", "note": "F* + SiHCl₃ → Cl* + SiHFCl₂. Si goes to a bridging F of the same La atom. The Si–F bond forms before the path's start. Any barrier on the way into that adduct is unknown. The path starts after a move of one of the surface's F, whose barrier is unknown. Its own record lists a doubt.", "r²SCAN+rVV10": -0.54, "HSE06-D3(BJ)": -0.72, "rev-vdW-DF2": -0.37, "RPBE": 0.52, "ωB97M-V": -0.61}], "agreement": {"margin": 0.03, "all methods but RPBE": {"on_each_member's_sign": {"agree": 6, "disagree": 2}, "on_each_pair's_order": {"agree": 25, "disagree": 0, "too_close_to_tell": 3}}, "all methods": {"on_each_member's_sign": {"agree": 1, "disagree": 7}, "on_each_pair's_order": {"agree": 25, "disagree": 1, "too_close_to_tell": 2}}, "HSE06-D3(BJ) against r²SCAN+rVV10": {"on_each_member's_sign": {"agree": 8, "disagree": 0}, "on_each_pair's_order": {"agree": 26, "disagree": 0, "too_close_to_tell": 2}, "mean_difference": -0.105, "mean_absolute_difference_as_percent_of_the_mean_size": 38.9, "mean_absolute_difference_in_changes_between_members_as_percent_of_their_mean_size": 22.2}, "rev-vdW-DF2 against r²SCAN+rVV10": {"on_each_member's_sign": {"agree": 6, "disagree": 2}, "on_each_pair's_order": {"agree": 26, "disagree": 0, "too_close_to_tell": 2}, "mean_difference": 0.19, "mean_absolute_difference_as_percent_of_the_mean_size": 70.4, "mean_absolute_difference_in_changes_between_members_as_percent_of_their_mean_size": 10.3}, "ωB97M-V against r²SCAN+rVV10": {"on_each_member's_sign": {"agree": 8, "disagree": 0}, "on_each_pair's_order": {"agree": 26, "disagree": 0, "too_close_to_tell": 2}, "mean_difference": -0.0425, "mean_absolute_difference_as_percent_of_the_mean_size": 15.7, "mean_absolute_difference_in_changes_between_members_as_percent_of_their_mean_size": 7.6}, "RPBE against r²SCAN+rVV10": {"on_each_member's_sign": {"agree": 1, "disagree": 7}, "on_each_pair's_order": {"agree": 26, "disagree": 1, "too_close_to_tell": 1}, "mean_difference": 1.18, "mean_absolute_difference_as_percent_of_the_mean_size": 438.0, "mean_absolute_difference_in_changes_between_members_as_percent_of_their_mean_size": 56.8}}}, {"quantity": "the adsorption energy, in eV", "methods_and_checks": ["A model of a step in thermal atomic layer etching. Materials and reagents are varied systematically, so this pair needn't be a known or workable etch. A star marks what is bound to the surface. Each gas is the one written molecule, though some would condense or form dimers, as those of Al and Ga do strongly. Plane-wave PAW DFT on slabs in the DFT code, with no zero-point terms. A learned potential proposed the structures, r²SCAN+rVV10 converged them, and any other method is a single point on those. This sort missed our check against the temperatures at which chlorosilanes begin to exchange Cl for F on fluoride powders, which tests only an order. Over 14 cases, the path's highest point over the free reagent in r²SCAN+rVV10 put 16 of 22 like pairs (73%) in the measured order, where the mark was 75% and chance gives 50%. No other reagent or sort of surface was tested. Si(CH₃)₄, which doesn't react, lay above SiCl₄ on 5 of the 5 fluorides that have both values, where the mark was 5 of 6. No single step's measured barrier was found. RPBE has no dispersion term, so can put a state that dispersion binds, as it does a large adsorbed molecule, far too high. The methods' agreement is therefore also counted without it. A search with twice the effort and another seed led DFT to a highest saddle or a product over 0.1 eV lower in 8 of 28 repeated cases (by up to 1.19 eV), and to another sort of outcome in 3. On bare oxides alone, it found a lower one in 4 of 7. "], "members": [{"member": "SiCl(CH₃)₃", "note": "F* + SiCl(CH₃)₃ → Cl* + SiF(CH₃)₃. Its own record lists a doubt.", "r²SCAN+rVV10": -0.63, "HSE06-D3(BJ)": -0.71, "rev-vdW-DF2": -0.49, "RPBE": 0.33, "ωB97M-V": -0.65}, {"member": "SiCl₂(CH₃)₂", "note": "F* + SiCl₂(CH₃)₂ → Cl* + SiFCl(CH₃)₂. Its own record lists a doubt.", "r²SCAN+rVV10": -0.68, "HSE06-D3(BJ)": -0.78, "rev-vdW-DF2": -0.55, "RPBE": 0.27, "ωB97M-V": -0.71}, {"member": "SiCl₃(CH₃)", "note": "F* + SiCl₃(CH₃) → Cl* + SiFCl₂(CH₃). The gas is bound as an adduct, by its Si to the surface's F. Its own record lists a doubt.", "r²SCAN+rVV10": -0.64, "HSE06-D3(BJ)": -0.74, "rev-vdW-DF2": -0.38, "RPBE": 0.87, "ωB97M-V": -0.67}, {"member": "SiCl₄", "note": "F* + SiCl₄ → Cl* + SiFCl₃. The gas is bound as an adduct, by its Si to the surface's F. Its own record lists a doubt.", "r²SCAN+rVV10": -0.63, "HSE06-D3(BJ)": -0.76, "rev-vdW-DF2": -0.42, "RPBE": 0.73, "ωB97M-V": -0.7}, {"member": "SiFCl₃", "note": "F* + SiFCl₃ → Cl* + SiF₂Cl₂. The gas is bound as an adduct, by its Si to the surface's F. Its own record lists a doubt.", "r²SCAN+rVV10": -0.78, "HSE06-D3(BJ)": -0.85, "rev-vdW-DF2": -0.53, "RPBE": 0.53, "ωB97M-V": -0.81}, {"member": "SiF₂Cl₂", "note": "F* + SiF₂Cl₂ → Cl* + SiF₃Cl. The gas is bound as an adduct, by its Si to the surface's F. Its own record lists a doubt.", "r²SCAN+rVV10": -0.9, "HSE06-D3(BJ)": -0.93, "rev-vdW-DF2": -0.63, "RPBE": 0.42, "ωB97M-V": -0.92}, {"member": "SiHCl(CH₃)₂", "note": "F* + SiHCl(CH₃)₂ → Cl* + SiHF(CH₃)₂. Its own record lists a doubt.", "r²SCAN+rVV10": -0.62, "HSE06-D3(BJ)": -0.67, "rev-vdW-DF2": -0.48, "RPBE": 0.36, "ωB97M-V": -0.65}, {"member": "SiHCl₃", "note": "F* + SiHCl₃ → Cl* + SiHFCl₂. The gas is bound as an adduct, by its Si to the surface's F. Its own record lists a doubt.", "r²SCAN+rVV10": -0.76, "HSE06-D3(BJ)": -0.88, "rev-vdW-DF2": -0.54, "RPBE": 0.52, "ωB97M-V": -0.81}], "agreement": {"margin": 0.03, "all methods but RPBE": {"on_each_member's_sign": {"agree": 8, "disagree": 0}, "on_each_pair's_order": {"agree": 18, "disagree": 3, "too_close_to_tell": 7}}, "all methods": {"on_each_member's_sign": {"agree": 0, "disagree": 8}, "on_each_pair's_order": {"agree": 11, "disagree": 12, "too_close_to_tell": 5}}, "HSE06-D3(BJ) against r²SCAN+rVV10": {"on_each_member's_sign": {"agree": 8, "disagree": 0}, "on_each_pair's_order": {"agree": 20, "disagree": 0, "too_close_to_tell": 8}, "mean_difference": -0.085, "mean_absolute_difference_as_percent_of_the_mean_size": 12.1, "mean_absolute_difference_in_changes_between_members_as_percent_of_their_mean_size": 36.9}, "rev-vdW-DF2 against r²SCAN+rVV10": {"on_each_member's_sign": {"agree": 8, "disagree": 0}, "on_each_pair's_order": {"agree": 19, "disagree": 0, "too_close_to_tell": 9}, "mean_difference": 0.203, "mean_absolute_difference_as_percent_of_the_mean_size": 28.7, "mean_absolute_difference_in_changes_between_members_as_percent_of_their_mean_size": 61.1}, "ωB97M-V against r²SCAN+rVV10": {"on_each_member's_sign": {"agree": 8, "disagree": 0}, "on_each_pair's_order": {"agree": 20, "disagree": 0, "too_close_to_tell": 8}, "mean_difference": -0.035, "mean_absolute_difference_as_percent_of_the_mean_size": 5.0, "mean_absolute_difference_in_changes_between_members_as_percent_of_their_mean_size": 15.9}, "RPBE against r²SCAN+rVV10": {"on_each_member's_sign": {"agree": 0, "disagree": 8}, "on_each_pair's_order": {"agree": 12, "disagree": 9, "too_close_to_tell": 7}, "mean_difference": 1.21, "mean_absolute_difference_as_percent_of_the_mean_size": 171.5, "mean_absolute_difference_in_changes_between_members_as_percent_of_their_mean_size": 222.0}}}, {"quantity": "the reaction energy, in eV", "methods_and_checks": ["A model of a step in thermal atomic layer etching. Materials and reagents are varied systematically, so this pair needn't be a known or workable etch. A star marks what is bound to the surface. Each gas is the one written molecule, though some would condense or form dimers, as those of Al and Ga do strongly. Plane-wave PAW DFT on slabs in the DFT code, with no zero-point terms. A learned potential proposed the structures, r²SCAN+rVV10 converged them, and any other method is a single point on those. This sort missed our check against the temperatures at which chlorosilanes begin to exchange Cl for F on fluoride powders, which tests only an order. Over 14 cases, the path's highest point over the free reagent in r²SCAN+rVV10 put 16 of 22 like pairs (73%) in the measured order, where the mark was 75% and chance gives 50%. No other reagent or sort of surface was tested. Si(CH₃)₄, which doesn't react, lay above SiCl₄ on 5 of the 5 fluorides that have both values, where the mark was 5 of 6. No single step's measured barrier was found. RPBE has no dispersion term, so can put a state that dispersion binds, as it does a large adsorbed molecule, far too high. The methods' agreement is therefore also counted without it. A search with twice the effort and another seed led DFT to a highest saddle or a product over 0.1 eV lower in 8 of 28 repeated cases (by up to 1.19 eV), and to another sort of outcome in 3. On bare oxides alone, it found a lower one in 4 of 7. "], "members": [{"member": "SiCl(CH₃)₃", "note": "F* + SiCl(CH₃)₃ → Cl* + SiF(CH₃)₃. Its own record lists a doubt.", "r²SCAN+rVV10": -0.55, "HSE06-D3(BJ)": -0.6, "rev-vdW-DF2": -0.46, "RPBE": -0.29, "ωB97M-V": -0.6}, {"member": "SiCl₂(CH₃)₂", "note": "F* + SiCl₂(CH₃)₂ → Cl* + SiFCl(CH₃)₂. The surface after is in the lowest form that was found with the ligand on that atom, and not the path's own. Its own record lists a doubt.", "r²SCAN+rVV10": -0.63, "rev-vdW-DF2": -0.53, "RPBE": -0.34, "HSE06-D3(BJ)": -0.67, "ωB97M-V": -0.67}, {"member": "SiCl₃(CH₃)", "note": "F* + SiCl₃(CH₃) → Cl* + SiFCl₂(CH₃). The surface after is in the lowest form that was found with the ligand on that atom, and not the path's own. Its own record lists a doubt.", "r²SCAN+rVV10": -0.67, "rev-vdW-DF2": -0.57, "RPBE": -0.38, "HSE06-D3(BJ)": -0.72, "ωB97M-V": -0.72}, {"member": "SiCl₄", "note": "F* + SiCl₄ → Cl* + SiFCl₃. Its own record lists a doubt.", "r²SCAN+rVV10": -0.7, "HSE06-D3(BJ)": -0.73, "rev-vdW-DF2": -0.58, "RPBE": -0.4, "ωB97M-V": -0.74}, {"member": "SiFCl₃", "note": "F* + SiFCl₃ → Cl* + SiF₂Cl₂. Its own record lists a doubt.", "r²SCAN+rVV10": -0.71, "HSE06-D3(BJ)": -0.76, "rev-vdW-DF2": -0.6, "RPBE": -0.41, "ωB97M-V": -0.75}, {"member": "SiF₂Cl₂", "note": "F* + SiF₂Cl₂ → Cl* + SiF₃Cl. Its own record lists a doubt.", "r²SCAN+rVV10": -0.71, "HSE06-D3(BJ)": -0.78, "rev-vdW-DF2": -0.61, "RPBE": -0.41, "ωB97M-V": -0.76}, {"member": "SiHCl(CH₃)₂", "note": "F* + SiHCl(CH₃)₂ → Cl* + SiHF(CH₃)₂. The surface after is in the lowest form that was found with the ligand on that atom, and not the path's own. Its own record lists a doubt.", "r²SCAN+rVV10": -0.55, "rev-vdW-DF2": -0.46, "RPBE": -0.26, "HSE06-D3(BJ)": -0.6, "ωB97M-V": -0.6}, {"member": "SiHCl₃", "note": "F* + SiHCl₃ → Cl* + SiHFCl₂. Its own record lists a doubt.", "r²SCAN+rVV10": -0.63, "HSE06-D3(BJ)": -0.68, "rev-vdW-DF2": -0.55, "RPBE": -0.38, "ωB97M-V": -0.7}], "agreement": {"margin": 0.03, "all methods but RPBE": {"on_each_member's_sign": {"agree": 8, "disagree": 0}, "on_each_pair's_order": {"agree": 19, "disagree": 0, "too_close_to_tell": 9}}, "all methods": {"on_each_member's_sign": {"agree": 8, "disagree": 0}, "on_each_pair's_order": {"agree": 16, "disagree": 0, "too_close_to_tell": 12}}, "HSE06-D3(BJ) against r²SCAN+rVV10": {"on_each_member's_sign": {"agree": 8, "disagree": 0}, "on_each_pair's_order": {"agree": 22, "disagree": 0, "too_close_to_tell": 6}, "mean_difference": -0.0488, "mean_absolute_difference_as_percent_of_the_mean_size": 7.6, "mean_absolute_difference_in_changes_between_members_as_percent_of_their_mean_size": 15.2}, "rev-vdW-DF2 against r²SCAN+rVV10": {"on_each_member's_sign": {"agree": 8, "disagree": 0}, "on_each_pair's_order": {"agree": 19, "disagree": 0, "too_close_to_tell": 9}, "mean_difference": 0.0988, "mean_absolute_difference_as_percent_of_the_mean_size": 15.3, "mean_absolute_difference_in_changes_between_members_as_percent_of_their_mean_size": 18.9}, "ωB97M-V against r²SCAN+rVV10": {"on_each_member's_sign": {"agree": 8, "disagree": 0}, "on_each_pair's_order": {"agree": 20, "disagree": 0, "too_close_to_tell": 8}, "mean_difference": -0.0487, "mean_absolute_difference_as_percent_of_the_mean_size": 7.6, "mean_absolute_difference_in_changes_between_members_as_percent_of_their_mean_size": 13.4}, "RPBE against r²SCAN+rVV10": {"on_each_member's_sign": {"agree": 8, "disagree": 0}, "on_each_pair's_order": {"agree": 16, "disagree": 0, "too_close_to_tell": 12}, "mean_difference": 0.285, "mean_absolute_difference_as_percent_of_the_mean_size": 44.3, "mean_absolute_difference_in_changes_between_members_as_percent_of_their_mean_size": 26.7}}}]}